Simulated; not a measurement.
{"formula": "CaPb2UO6", "space_group": "P2_1/c", "property": "electric field gradients and quadrupole couplings", "method": {"name": "r²SCAN", "program": "dft", "known_error": "In our tests on 74 crystals, 83 quadrupole couplings of various elements lay typically 10% from the measured ones, and within 25% four times in five, though small ones can be far off."}, "notes": ["The gradients are for atoms at rest. Vzz is the tensor's principal value of largest size. A coupling is the size of eQVzz/h, for the isotope's tabulated quadrupole moment Q (Stone, IAEA, INDC(NDS)-0833, 2021). A site's number counts its element's sites in the structure's order. The gradients are calculated with harder PAW data than usual, which can change the gradients at elements other than U by about a tenth.", "Spin–orbit coupling is left out, which can move the gradients at and beside Pb and U. In our tests it moved some heavy elements' by next to nothing, and Bi's in Bi₂Se₃ by over half.", "The remaining notes are on the crystal's structure and ground state.", "Where empty 5f levels set the gap, that in r²SCAN can be far narrower than a hybrid functional's, and we haven't tested it against measurement.", "With spin–orbit coupling a gap in r²SCAN is usually too narrow, so it needn't be nearer the real one than the gap without."], "caution": "Some of these results are doubtful; see the notes after them.", "values": {"sites": {"Ca": {"Vzz_1e21_V_per_m2": -2.3, "asymmetry": 0.76, "isotope": "43Ca", "quadrupole_coupling_size_MHz": 2.27, "highest_NQR_line_MHz": 0.457}, "Pb": {"Vzz_1e21_V_per_m2": -13.7, "asymmetry": 0.15}, "U": {"Vzz_1e21_V_per_m2": -29.2, "asymmetry": 0.13, "Vzz_axis": "at 71° to its shortest bond (to O)"}, "O1": {"Vzz_1e21_V_per_m2": 2.43, "asymmetry": 0.85, "isotope": "17O", "quadrupole_coupling_size_MHz": 1.5, "highest_NQR_line_MHz": 0.407}, "O2": {"Vzz_1e21_V_per_m2": -1.15, "asymmetry": 0.55, "isotope": "17O", "quadrupole_coupling_size_MHz": 0.71, "highest_NQR_line_MHz": 0.202}, "O3": {"Vzz_1e21_V_per_m2": 3.01, "asymmetry": 0.41, "isotope": "17O", "quadrupole_coupling_size_MHz": 1.86, "highest_NQR_line_MHz": 0.542}}}, "structure": {"cell": {"a": 5.872, "b": 6.17, "c": 10.459, "beta": 123.87}, "sites": [["Ca", "2a", 0, 0, 0], ["Pb", "4e", 0.2437, 0.0493, 0.731], ["U", "2d", 0.5, 0, 0.5], ["O", "4e", 0.1674, 0.1692, 0.4771], ["O", "4e", 0.279, 0.727, 0.4518], ["O", "4e", 0.355, 0.0441, 0.2601]], "relaxed_in": "r²SCAN", "starting_structure": "a calculated one from the Materials Project"}, "ground_state": {"method": "r²SCAN", "program": "dft", "energy_above_hull_meV_per_atom": 61, "magnetic_order": "none"}, "notes_on_the_results": {"notes": ["Among the atoms of U, Vzz lies along 2 different directions.", "Where the asymmetry is near 1, Vzz's sign and axis say little."]}, "run_times": {"this_property": ["r²SCAN single point with electric field gradients (20 atoms, 126 k-points, 800 eV cutoff): 39 s on 16 vCPUs (AMD EPYC)."]}}